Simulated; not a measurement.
{"formula": "CdTe", "space_group": "P6_3mc", "property": "self-trapping of a carrier as a small polaron", "of": {"carrier": "hole"}, "method": {"name": "r²SCAN+rVV10 supercell at one k-point, searched from several distortions in PBEsol, with the carrier's self-interaction avoided by taking its energy from an orbital of the distorted, neutral cell and its forces from a run with a twentieth of it", "program": "VASP 6.6.1, with our DFT code for the permittivities", "known_error": "In 34 cases in oxides and halides, of which only three were free holes, it agreed with measurement on whether a carrier traps itself."}, "notes": ["The values leave out spin–orbit coupling.", "The remaining notes are on the crystal's structure and ground state.", "The gap in r²SCAN+rVV10 is typically 20 to 30% too narrow, by our tests.", "With spin–orbit coupling a gap in r²SCAN+rVV10 is usually too narrow, so it needn't be nearer the real one than the gap without."], "caution": "Some of these results are doubtful; see the notes after them.", "values": {"trapping_energy_eV": 0.0}, "structure": {"cell": {"a": 4.605, "c": 7.55}, "sites": [["Cd", "2b", "1/3", "2/3", 0], ["Te", "2b", "1/3", "2/3", 0.3742]], "relaxed_in": "r²SCAN+rVV10", "starting_structure": "a calculated one from the Materials Project"}, "ground_state": {"method": "r²SCAN+rVV10", "program": "our DFT code", "energy_above_hull_meV_per_atom": 0, "magnetic_order": "none"}, "notes_on_the_results": {"notes": ["The supercell has 48 atoms, and its images lie 11.9 Å apart. In that cell, at one mean-value k-point, away from Γ, VASP relaxed three starting distortions with PBEsol, in which none bound the hole, and then the likeliest of them with r²SCAN+rVV10. In r²SCAN+rVV10, at that k-point, the undistorted cell's highest filled orbital is 83% on Te and 17% on Cd, counting only what lies within spheres about the atoms.", "No self-trapped hole was found. From the likeliest starting structure it spread too far to count as localised in both functionals, even when the forces that it exerts on the atoms were artificially increased. So the trapping energy is given as 0. A large polaron, wider than the cell, isn't ruled out.", "A starting distortion around a single atom was calculated for Te, and for no other element. The valence-band top is mixed with Cd's 4d levels, which r²SCAN+rVV10 puts too high. That favours a free hole, so a hole that would trap itself may have been missed.", "Another form of this crystal is 3 meV per atom lower, so this one may be unstable to a distortion that this supercell can't hold."]}, "run_times": {"this_property": ["Our DFT code, r²SCAN single point, 2 runs (4 atoms): 6 s (75 k-points) and 7 s (320 k-points) on 4 vCPUs (AMD EPYC).", "Our DFT code, r²SCAN single point with band energies, 2 runs (4 atoms, 75 k-points): 6 s (bands at 3 k-points) and 10 s (bands at 60 k-points) on 4 vCPUs (AMD EPYC).", "Our DFT code, r²SCAN DFPT Γ-point phonons, permittivity and Born charges with their ground state (4 atoms, 196 k-points, 600-point k-mesh for the density and further k-points of its own for the field's response): 91 s on 4 vCPUs (AMD EPYC)."]}}